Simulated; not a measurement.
{"formula": "C5H7NO", "space_group": "P2_1/c", "property": "orbital make-up of the electronic states", "method": {"name": "r²SCAN+rVV10, with Löwdin's projections of the states", "program": "our DFT code", "known_error": "In our tests on 61 crystals, our DFT code and VASP agreed within 0.05 eV on a centre and 1 point on a share nine times in ten, but another choice of orbitals often changes a share by 10 to 60% of itself, and typically moves a centre by 0.1 eV, or by 0.3 for an early metal's d and 0.7 for a metal's p."}, "notes": ["Our DFT code projects the states on free atoms' orbitals, made orthogonal by Löwdin's method, and our own script averages over energy, so counts and shares are approximate.", "A shell's centre is the mean energy of the middle 80% of its filled states, over all its element's atoms, and its marks are the means around their 10% and 90% points. Its count includes its share of the bonds, so a formally empty shell has one too.", "What a shell has below the lowest energy that is counted, as in the 2s bands of N, O and F, is left out, so its count can be short.", "Energies are from the valence-band top, and states are counted down to −12 eV. A shell may have gaps between its marks, so its centre is a mean and needn't be a level. Weight in a distant band can pull a mark far out, and the centre too.", "The shares of the highest filled and the lowest empty state are means over any states that are degenerate with them. Those within 0.3 eV can differ, since a flatter band nearby can outweigh that state.", "The rest of the states lies in shells that aren't named, such as most elements' outer s, or in no orbital, as between the atoms.", "The remaining notes are on the crystal's structure and ground state.", "In a crystal of molecules, the gap in r²SCAN+rVV10 was typically 35 to 45% narrower than by G₀W₀ in our tests."], "values": {"filled_shells": {"C 2p": {"electrons_per_atom": 2.6, "centre_eV": -5.01, "lower_mark_eV": -8.4, "upper_mark_eV": -1.5}, "H 1s": {"electrons_per_atom": 0.6, "centre_eV": -5.9, "lower_mark_eV": -9.2, "upper_mark_eV": -3.1}, "O 2p": {"electrons_per_atom": 4.7, "centre_eV": -3.33, "lower_mark_eV": -7.2, "upper_mark_eV": -0.6}, "N 2p": {"electrons_per_atom": 4.0, "centre_eV": -5.65, "lower_mark_eV": -9.5, "upper_mark_eV": -0.7}}, "shares_within_0.3_eV_of_the_valence_band_top_percent": {"C 2p": 54, "N 2p": 24, "O 2p": 19, "H 1s": 2, "the rest": 2}, "shares_within_0.3_eV_of_the_conduction_band_bottom_percent": {"C 2p": 61, "O 2p": 13, "N 2p": 12, "H 1s": 9, "the rest": 5}, "shares_of_the_highest_filled_state_percent": {"C 2p": 54, "N 2p": 23, "O 2p": 19, "H 1s": 2, "the rest": 1}, "shares_of_the_lowest_empty_state_percent": {"C 2p": 60, "N 2p": 13, "O 2p": 12, "H 1s": 9, "the rest": 7}}, "structure": {"cell": {"a": 5.563, "b": 12.045, "c": 7.143, "beta": 101.18}, "sites": [["C", "4e", 0.0147, 0.1311, 0.2486], ["C", "4e", 0.0467, 0.2468, 0.2702], ["C", "4e", 0.2413, 0.0719, 0.356], ["C", "4e", 0.2768, 0.2303, 0.8765], ["C", "4e", 0.4207, 0.1652, 0.4311], ["H", "4e", 0.0883, 0.6916, 0.7892], ["H", "4e", 0.1924, 0.0224, 0.4717], ["H", "4e", 0.2735, 0.061, 0.8881], ["H", "4e", 0.3107, 0.0145, 0.2604], ["H", "4e", 0.4177, 0.6643, 0.1351], ["H", "4e", 0.4854, 0.1618, 0.5855], ["H", "4e", 0.4551, 0.6253, 0.492], ["O", "4e", 0.1685, 0.5803, 0.3407], ["N", "4e", 0.3732, 0.1319, 0.9252]], "relaxed_in": "r²SCAN+rVV10", "starting_structure": "a measured one from the Crystallography Open Database"}, "ground_state": {"method": "r²SCAN+rVV10", "program": "our DFT code", "energy_above_hull_meV_per_atom": 124, "magnetic_order": "none"}, "run_times": {"this_property": ["Our DFT code, r²SCAN+rVV10 single point with density of states (56 atoms, 60 k-points, 400-point k-mesh for the density of states): 36 s on 16 vCPUs (AMD EPYC)."]}}